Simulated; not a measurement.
{"title": "the dangling bond of (*C)₃Si• taking Cl from CH₃Cl, on 4H-SiC(0001), with one H on each top Si atom", "sort": "a dangling bond's halogenation", "process": "chemical etching, by neutral molecules or atoms in a vacuum, with no ions, light or solvent", "equation": "(*C)₃Si• + CH₃Cl(g) → (*C)₃SiCl + CH₃(g)", "notation": "A star marks an atom that is bound to the rest of the solid, a dot a dangling bond, and (g) one molecule or atom in the gas.", "surface": "4H-SiC(0001), with one H on each top Si atom. On the reacting Si atom, H was taken off, which leaves a dangling bond.", "molecules": ["CH₃Cl, chloromethane"], "series": [{"series": "A dangling bond takes a halogen from a molecule (the surface: 4H-SiC(0001), with one H on each top Si atom; the site: 1; the atom's end groups: none; the atom's bonds to the solid: 3)", "what_changes": "the etchant", "here": "CH₃Cl"}, {"series": "A dangling bond takes a halogen from a molecule (the etchant: CH₃Cl; the atom's end groups: none; the atom's bonds to the solid: 3)", "what_changes": "the surface and its site", "here": "4H-SiC(0001), with one H on each top Si atom; site 1; (*C)₃Si"}], "method": {"slab": "The slab was cut from the bulk crystal, with 4 bilayers and an H-capped back. The lowest bilayer and its H are held. For this record DFT relaxed all but the 36 held atoms of the slab's 119 (Si₄₈C₄₈H₂₃), in a periodic cell of 10.65 by 10.65 Å at 120° (0.98 nm²) that is 27.5 Å high. The cell's sides and the held atoms' places were set beforehand, with our DFT code, another plane-wave PAW code.", "dft": "Plane-wave PAW DFT in VASP 6.6.1, with a cutoff of 500 eV, the Γ point alone, Gaussian smearing of 0.01 eV and a dipole correction. Each gas is one molecule in a box, at the same cutoff. The PAW datasets are VASP's C_GW_new, Cl_h, H_GW and Si, whose projectors are applied in real space on slabs. Structures were converged on r²SCAN+rVV10's own forces, to 0.03 eV/Å unless a doubt says otherwise, by our optimiser, in which a learned potential only chooses the next point. Each energy is then a single point from a fresh start, with its total moment held at a whole number. Where a closed shell on a slab had orbitals that polarise easily, or a narrow gap, a start with opposed moments was tried too, and a triplet if that won, if the gap was narrow or, in r²SCAN+rVV10, if one atom had filled and empty levels close together. A molecule with a small gap was tried at other total moments. Other methods began from r²SCAN+rVV10's moments, and on a slab kept an open shell's total. The lowest state is given, and that search can miss a lower one. The values in HSE06-D3(BJ), rev-vdW-DF2 and RPBE are such single points on r²SCAN+rVV10's structures, and not those methods' own minima or saddles. RPBE has no dispersion term, so can put a state that dispersion binds, as it does a large adsorbed molecule, far too high. Short launches in RPBE start each run, seed its spins, and print the charges of r²SCAN+rVV10's orbitals, which they then hold still. Their energies and forces, of which VASP can warn, aren't used. HSE06's exact exchange is on VASP's coarser grid (PRECFOCK = Fast), which by an estimate puts about 1% of such cases off by 0.02 to 0.05 eV, or over 10% of a small value.", "search": "Paths were searched with the potential PET-MAD (PET-MAD-S 1.6, learned from r²SCAN without spin), with D3(BJ) added. From 1 choice of reacting atoms it relaxed 112 poses with the bonds half made, tried to climb from 16 of them to saddles, and drove the bonds from 10 other starts, and found 19 paths, repeats included. 3 of the lowest paths were then tried in DFT. The record gives one that runs downhill from the gas if there is one, and otherwise the lowest, preferring those without side reactions. Each saddle has a negative curvature in DFT, and was followed down on both sides. A lower path, or another reaction altogether, may exist. Any barrier between the gas and the path's start wasn't searched for in DFT. Beside those counts, a second search from 38 new starts, with another learned potential, offered DFT one further path. The lowest product was also sought by a second search, from new starts.", "clusters": "A value “on a cluster” is the slab's in HSE06-D3(BJ), plus the named method's less HSE06-D3(BJ)'s on C4H12ClSi, which is cut from each structure around the reacting atoms, with H on its 9 cut bonds. A gas is its own cluster. Those runs are PySCF's, all-electron and scalar-relativistic (X2C), with density fitting and no counterpoise correction. The functionals are in x2c-TZVPPall with added diffuse functions, and the VV10 and rVV10 terms are evaluated on densities that were converged without them. CCSD(T) is on restricted Hartree–Fock orbitals in x2c-TZVPPall, with a frozen core, and without the empty natural orbitals that MP2 and HSE06 hardly fill. MP2 adds those orbitals and the step to x2c-QZVPPall with diffuse functions, without extrapolating. Whatever the cluster leaves out, such as most of a molecule's binding by dispersion, stays the hybrid's. As a test of the cut, the change from r²SCAN+rVV10 to HSE06-D3(BJ) in the reaction energy differs by 0.12 eV between cluster and slab, or 10% of that value. In six steps of deposition, ωB97M-V's values on a cluster lay a mean 0.07 eV (6%) from its values on the whole slab in our DFT code, mostly binding more, and 0.19 eV (25%) for one adsorption.", "zero_point_terms": "They are harmonic, from the vibrations of 9 atoms at and around the reacting bonds, with all the others held. DFT's are from central differences of 0.03 Å, which soften the turning of an X–H, so that a free H₂'s or HF's reads up to about 200i cm⁻¹. "}, "known_errors": ["For five abstractions of H from silanes and germane by H or Br atoms in the gas, whose measured activation energies are 0.03 to 0.22 eV, r²SCAN+rVV10 and HSE06-D3(BJ) gave no barrier, and CCSD(T) on r²SCAN+rVV10's paths was 67% too low, so all missed our mark. These checks, and any counts of repeated searches, are from calculations in our DFT code, another code. The quickest 26 of 28 steps that were searched afresh in both codes had the same sort of outcome, though in one a search found only a part of the path. Their r²SCAN+rVV10 barriers and other energies differed by a mean 0.018 eV (under 2%), and by at most 0.05 eV but for two reaction energies (0.13 and 0.28 eV), whose searches probably found different products. The other 2 weren't compared.", "In a random 44 steps with a whole barrier, a harder search from another seed moved that by a mean 0.04 eV (3%), and lowered no highest saddle by over 0.05 eV, but in two it found only a barrier 0.3 or 0.5 eV (5 or 48%) higher. Of eight with a partial or stray path, it lowered one by 1.05 eV (75% of those barriers' mean). Of 11 with no barrier, it gave a saddle in one. ", "Energies are electronic ones, extrapolated to no smearing, with no zero-point, thermal or entropy terms and no spin–orbit coupling. They hold for this slab and coverage, and the slab's size wasn't varied for this case."], "doubts": ["Semilocal DFT spreads an unpaired electron too widely, which usually lowers a radical's barriers, and can remove them."], "reacting_bonds": {"mechanism_searched": "The reacting Si atom takes Cl from the molecule, whose rest leaves as a radical. Its taking H instead wasn't searched, and may be easier.", "site_and_mechanism": "directly", "bonds_to_form": ["Si85–Cl124"], "bonds_to_break": ["Cl124–C120"]}, "outcome": "One saddle was found on the path.", "values": [{"quantity": "barrier", "definition": "The energy of the saddle less that of the path's start.", "eV": {"r²SCAN+rVV10": 0.08, "CCSD(T) on a cluster": 0.25, "HSE06-D3(BJ)": 0.14, "rev-vdW-DF2": 0.06, "RPBE": 0.23, "ωB97M-V on a cluster": 0.23}, "agreement": "The slab's 3 methods with dispersion span 0.08 eV.", "zero_point_term_to_add_eV": {"r²SCAN+rVV10": -0.04}}, {"quantity": "saddle's energy from the gas", "definition": "The energy of the saddle less that of the reactants apart. It's negative where the saddle lies below the gas's level.", "eV": {"r²SCAN+rVV10": -0.11, "CCSD(T) on a cluster": 0.05, "HSE06-D3(BJ)": -0.1, "rev-vdW-DF2": -0.15, "RPBE": 0.31, "ωB97M-V on a cluster": 0.02}, "agreement": "The slab's 3 methods with dispersion agree on the sign, and span 0.05 eV, or 45% of r²SCAN+rVV10's value. RPBE, without dispersion, has the opposite sign to r²SCAN+rVV10. CCSD(T) on a cluster has the opposite sign to r²SCAN+rVV10.", "zero_point_term_to_add_eV": {"r²SCAN+rVV10": -0.03}}, {"quantity": "reverse barrier", "definition": "The energy of the saddle less that of the path's end. Each method takes its own largest such value, among the sound states that it calculated, so in RPBE it's from intermediate 2 to the saddle.", "eV": {"r²SCAN+rVV10": 1.18, "CCSD(T) on a cluster": 1.46, "HSE06-D3(BJ)": 1.18, "rev-vdW-DF2": 0.89, "RPBE": 0.94, "ωB97M-V on a cluster": 1.45}, "agreement": "The slab's 3 methods with dispersion span 0.29 eV, or 25% of r²SCAN+rVV10's value.", "zero_point_term_to_add_eV": {"r²SCAN+rVV10": 0.12}}, {"quantity": "largest rise", "definition": "Each method's own largest rise from one state to a later one, between the reactants and the products, among the states that it calculated. In r²SCAN+rVV10 it's from the path's end to the products apart.", "eV": {"r²SCAN+rVV10": 0.09, "CCSD(T) on a cluster": 0.25, "HSE06-D3(BJ)": 0.14, "rev-vdW-DF2": 0.1, "RPBE": 0.31, "ωB97M-V on a cluster": 0.23}, "agreement": "The slab's 3 methods with dispersion span 0.05 eV.", "zero_point_term_to_add_eV": {"r²SCAN+rVV10": -0.01}}, {"quantity": "adsorption energy", "definition": "The energy of the path's start less that of the reactants apart. It's negative where the gas binds, before it reacts. Only places near the reacting sites were searched.", "eV": {"r²SCAN+rVV10": -0.19, "CCSD(T) on a cluster": -0.21, "HSE06-D3(BJ)": -0.24, "rev-vdW-DF2": -0.21, "RPBE": 0.08, "ωB97M-V on a cluster": -0.21}, "agreement": "The slab's 3 methods with dispersion agree on the sign, and span 0.05 eV, or 26% of r²SCAN+rVV10's value. RPBE, without dispersion, has the opposite sign to r²SCAN+rVV10.", "zero_point_term_to_add_eV": {"r²SCAN+rVV10": 0.01}}, {"quantity": "reaction energy", "definition": "The energy of the products apart less that of the reactants apart. It's negative where the step releases energy. The surface after was relaxed from this path's end, and may not be in its lowest form.", "eV": {"r²SCAN+rVV10": -1.2, "CCSD(T) on a cluster": -1.31, "HSE06-D3(BJ)": -1.17, "rev-vdW-DF2": -0.94, "RPBE": -0.63, "ωB97M-V on a cluster": -1.33}, "agreement": "The slab's 3 methods with dispersion agree on the sign, and span 0.26 eV, or 22% of r²SCAN+rVV10's value. RPBE, without dispersion, has the same sign as r²SCAN+rVV10.", "zero_point_term_to_add_eV": {"r²SCAN+rVV10": -0.16}}, {"quantity": "reaction energy before anything leaves", "definition": "The energy of the path's end less that of the reactants apart.", "eV": {"r²SCAN+rVV10": -1.29, "CCSD(T) on a cluster": -1.41, "HSE06-D3(BJ)": -1.28, "rev-vdW-DF2": -1.04, "RPBE": -0.61, "ωB97M-V on a cluster": -1.43}, "agreement": "The slab's 3 methods with dispersion agree on the sign, and span 0.25 eV, or 19% of r²SCAN+rVV10's value. RPBE, without dispersion, has the same sign as r²SCAN+rVV10.", "zero_point_term_to_add_eV": {"r²SCAN+rVV10": -0.15}}, {"quantity": "desorption energy of what leaves", "definition": "The energy of the products apart less that of the path's end. It includes the surface's relaxation afterwards, and no barrier to it was searched for.", "eV": {"r²SCAN+rVV10": 0.09, "CCSD(T) on a cluster": 0.1, "HSE06-D3(BJ)": 0.11, "rev-vdW-DF2": 0.1, "RPBE": -0.03, "ωB97M-V on a cluster": 0.11}, "agreement": "The slab's 3 methods with dispersion agree on the sign, and span 0.02 eV.", "zero_point_term_to_add_eV": {"r²SCAN+rVV10": -0.01}}], "rate_constants": {"about": "log₁₀ of rates in s⁻¹ over one saddle at one site, by harmonic transition-state theory. Each takes its method's energies, and r²SCAN+rVV10's quantum vibrations of the atoms that the zero-point terms cover, with those under 50 cm⁻¹ raised to that. The spread is that of the methods with dispersion. It isn't the whole error, since tunnelling, other paths, anharmonic motion and the other atoms' entropy are left out. None is given where a barrier is too low for the theory, or from a molecule that the method binds by under 3kT. They haven't been checked against measurements, and aren't rates of growth or etching.", "tables": [{"of": "From the gas over the saddle. It's for a free site and an ideal gas at 1 Torr, and holds while adsorbed molecules mostly desorb again. None is given where they would mostly fill the site.", "rates": [{"celsius": 25, "log10_per_second": {"r²SCAN+rVV10": 4.6, "CCSD(T) on a cluster": 2.0, "HSE06-D3(BJ)": 4.4, "rev-vdW-DF2": null, "RPBE": -2.4, "ωB97M-V on a cluster": 2.5}}, {"celsius": 250, "log10_per_second": {"r²SCAN+rVV10": 4.1, "CCSD(T) on a cluster": 2.6, "HSE06-D3(BJ)": 3.9, "rev-vdW-DF2": 4.4, "RPBE": 0.1, "ωB97M-V on a cluster": 2.9}, "spread_in_decades": 1.8}, {"celsius": 600, "log10_per_second": {"r²SCAN+rVV10": 4.0, "CCSD(T) on a cluster": 3.1, "HSE06-D3(BJ)": 3.9, "rev-vdW-DF2": 4.2, "RPBE": 1.6, "ωB97M-V on a cluster": 3.3}, "spread_in_decades": 1.1}]}, {"of": "From the path's start over the saddle. The molecule can desorb instead, so this doesn't rank gases by how readily they react.", "rates": [{"celsius": 25, "log10_per_second": {"r²SCAN+rVV10": 10.9, "CCSD(T) on a cluster": 8.0, "HSE06-D3(BJ)": 9.9, "rev-vdW-DF2": null, "RPBE": null, "ωB97M-V on a cluster": 8.5}}, {"celsius": 250, "log10_per_second": {"r²SCAN+rVV10": 11.3, "CCSD(T) on a cluster": 9.7, "HSE06-D3(BJ)": 10.7, "rev-vdW-DF2": null, "RPBE": null, "ωB97M-V on a cluster": 9.9}}, {"celsius": 600, "log10_per_second": {"r²SCAN+rVV10": null, "CCSD(T) on a cluster": null, "HSE06-D3(BJ)": 11.2, "rev-vdW-DF2": null, "RPBE": null, "ωB97M-V on a cluster": null}}]}, {"of": "Backwards from the path's end over the saddle. The molecule can desorb instead, so this doesn't rank gases by how readily they react.", "rates": [{"celsius": 25, "log10_per_second": {"r²SCAN+rVV10": null, "CCSD(T) on a cluster": -15.2, "HSE06-D3(BJ)": -10.5, "rev-vdW-DF2": -5.6, "RPBE": null, "ωB97M-V on a cluster": -15.0}}]}]}, "notes": ["Where two minima follow each other on the path, the saddle between them wasn't located. They can differ in conformation or in bonding.", "A separate search over sites and conformers found no product of this equation alone that lies more than 0.05 eV below this path's."], "states": {"about": "All of these are r²SCAN+rVV10's, unless a key names another method. An atom's number is its place in the cell, and a bonded neighbour is any atom within about 1.3 times the sum of the covalent radii, which at a saddle can be a mere contact. Energies count from the surface before the step, with any arriving gas far away. An imaginary wavenumber is from DFT's curvature along a direction that the optimiser's model gave, so its size is roughly a lower limit. Stiff vibrations are the harmonic ones above 1300 cm⁻¹, of the atoms around the reacting bonds alone. An atom's moment is that within its Voronoi cell. A slab's gap and edges are those of the whole thin slab at its k-points, surface states and underside included, so they aren't the material's own. Where a molecule has no bound empty level, its LUMO is a state of its box. The dipole is the whole cell's, and is positive where its positive end is on top. Bader's charges are from VASP's smooth valence density, in basins that critic2 found, and in tests lay up to 0.23 e from those of our DFT code (about 6% of Si's, and 10% of H's). ", "in_order": [{"state": "the surface before the step", "is": "a minimum", "bonded_neighbours_Å": {"Si85": "C82 1.88, C73 1.88, C83 1.88"}, "bader_charges_e": {"Si85": 2.06}, "moments_muB": {"cell": 1.0, "Si85": 0.64}, "gap_eV": {"r²SCAN+rVV10": 1.74, "HSE06-D3(BJ)": 2.21}, "band_edges_from_the_vacuum_eV": {"r²SCAN+rVV10": {"highest_filled": -5.37, "lowest_empty": -3.63}, "HSE06-D3(BJ)": {"highest_filled": -5.63, "lowest_empty": -3.42}}, "dipole_e_Å": -1.04}, {"state": "the arriving gas", "is": "a molecule of CH₃Cl", "lengths_Å": {"Cl124–C120": 1.78}, "stiff_vibrations_per_cm": [1367, 1470, 1471, 3061, 3165, 3166], "bonded_neighbours_Å": {"C120": "H121 1.09, H122 1.09, H123 1.09, Cl124 1.78", "Cl124": "C120 1.78"}, "bader_charges_e": {"C120": 0.17, "Cl124": -0.28}, "homo_lumo_gap_eV": {"r²SCAN+rVV10": 7.01, "HSE06-D3(BJ)": 7.53}}, {"state": "the path's start", "is": "a minimum", "energy_eV": -0.19, "lengths_Å": {"Si85–Cl124": 3.61, "Cl124–C120": 1.79}, "stiff_vibrations_per_cm": [1361, 1466, 1467, 3056, 3158, 3161], "bonded_neighbours_Å": {"Si85": "C82 1.88, C83 1.88, C73 1.88", "C120": "H121 1.09, H123 1.09, H122 1.09, Cl124 1.79", "Cl124": "C120 1.79"}, "bader_charges_e": {"Si85": 2.08, "C120": 0.05, "Cl124": -0.29, "sum over the atoms from the gas": -0.01}, "moments_muB": {"cell": 1.0, "Si85": 0.62}, "gap_eV": {"r²SCAN+rVV10": 1.64, "HSE06-D3(BJ)": 2.1}, "dipole_e_Å": -0.81}, {"state": "intermediate 1", "is": "a minimum", "energy_eV": -0.17, "lengths_Å": {"Si85–Cl124": 3.41, "Cl124–C120": 1.79}}, {"state": "the saddle", "is": "a saddle", "energy_eV": -0.11, "lengths_Å": {"Si85–Cl124": 2.63, "Cl124–C120": 1.91}, "angles_deg": {"C120–Cl124–Si85": 177}, "stiff_vibrations_per_cm": [1441, 1443, 3068, 3198, 3200], "bonded_neighbours_Å": {"Si85": "C82 1.88, C83 1.88, C73 1.88, Cl124 2.63", "C120": "H121 1.09, H122 1.09, H123 1.09, Cl124 1.91", "Cl124": "C120 1.91, Si85 2.63"}, "bader_charges_e": {"Si85": 2.24, "C120": 0.06, "Cl124": -0.38}, "moments_muB": {"cell": 1.0, "Si85": 0.43, "C120": 0.21}, "gap_eV": {"r²SCAN+rVV10": 1.31, "HSE06-D3(BJ)": 1.68}, "dipole_e_Å": -0.75}, {"state": "intermediate 2", "is": "a minimum", "energy_eV": -1.25, "lengths_Å": {"Si85–Cl124": 2.07, "Cl124–C120": 3.51}, "stiff_vibrations_per_cm": [1389, 1393, 3102, 3286, 3289], "bonded_neighbours_Å": {"Si85": "C83 1.87, C73 1.87, C82 1.87, Cl124 2.07", "C120": "H122 1.08, H123 1.08, H121 1.08", "Cl124": "Si85 2.07"}, "bader_charges_e": {"Si85": 2.79, "C120": -0.13, "Cl124": -0.76}, "moments_muB": {"cell": 1.0, "C120": 0.73}, "gap_eV": {"r²SCAN+rVV10": 2.42, "HSE06-D3(BJ)": 3.17}, "dipole_e_Å": -1.1}, {"state": "the path's end", "is": "a minimum", "energy_eV": -1.29, "lengths_Å": {"Si85–Cl124": 2.07, "Cl124–C120": 3.73}, "stiff_vibrations_per_cm": [1388, 1389, 3098, 3283, 3284], "bonded_neighbours_Å": {"Si85": "C73 1.87, C83 1.87, C82 1.87, Cl124 2.07", "C120": "H123 1.08, H121 1.08, H122 1.08", "Cl124": "Si85 2.07"}, "bader_charges_e": {"Si85": 2.79, "C120": -0.04, "Cl124": -0.76}, "moments_muB": {"cell": 1.0, "C120": 0.73}, "gap_eV": {"r²SCAN+rVV10": 2.4, "HSE06-D3(BJ)": 3.13}, "dipole_e_Å": -1.12}, {"state": "the surface after the step", "is": "a minimum", "lengths_Å": {"Si85–Cl124": 2.07}, "bonded_neighbours_Å": {"Si85": "C82 1.87, C73 1.87, C83 1.87, Cl124 2.07", "Cl124": "Si85 2.07"}, "bader_charges_e": {"Si85": 2.79, "Cl124": -0.76}, "gap_eV": {"r²SCAN+rVV10": 2.82, "HSE06-D3(BJ)": 3.42}, "band_edges_from_the_vacuum_eV": {"r²SCAN+rVV10": {"highest_filled": -6.28, "lowest_empty": -3.46}, "HSE06-D3(BJ)": {"highest_filled": -6.67, "lowest_empty": -3.25}}, "dipole_e_Å": -1.12}, {"state": "the leaving gas", "is": "a molecule of CH₃", "stiff_vibrations_per_cm": [1394, 1396, 3105, 3289, 3291], "bonded_neighbours_Å": {"C120": "H123 1.08, H122 1.08, H121 1.08"}, "bader_charges_e": {"C120": 0.03}, "moments_muB": {"molecule": 1.0, "C120": 0.74}, "homo_lumo_gap_eV": {"r²SCAN+rVV10": 3.83, "HSE06-D3(BJ)": 4.4}}]}, "structures": {"about": "Positions in Å of the reacting groups and the atoms that hold them, with the vacuum along +z. The minima and saddles are r²SCAN+rVV10's. The slab is periodic in its plane, so two bonded atoms may be printed a cell apart.", "the path's start": "C73 -0.88 4.61 14.66; C82 -3.56 3.07 14.65; C83 -3.55 6.16 14.66; Si85 -2.67 4.61 15.26; C120 -1.01 6.26 19.76; H121 -0.03 5.80 19.77; H122 -0.97 7.25 19.31; H123 -1.42 6.31 20.77; Cl124 -2.10 5.24 18.77", "the saddle": "C73 -0.88 4.61 14.66; C82 -3.56 3.07 14.65; C83 -3.56 6.16 14.66; Si85 -2.67 4.61 15.24; C120 -2.54 4.71 19.78; H121 -1.82 5.50 20.01; H122 -3.54 4.94 20.12; H123 -2.19 3.73 20.09; Cl124 -2.64 4.64 17.87", "the path's end": "C73 -0.89 4.61 14.66; C82 -3.55 3.08 14.66; C83 -3.55 6.15 14.66; Si85 -2.66 4.61 15.25; C120 0.04 5.68 19.68; H121 0.89 5.24 19.19; H122 -0.27 6.68 19.42; H123 -0.52 5.11 20.40; Cl124 -2.65 4.61 17.32"}, "notes_on_the_results": {"doubts": ["It ends on a hexagonally stacked bilayer, which is one of this polytype's two sorts of terrace."]}, "run_times": ["search for the step's paths with the learned potential PET-MAD and D3(BJ) (124 atoms): 2,197 s on 16 vCPUs (AMD EPYC).", "starts for a second search with the learned potential PET-MAD and D3(BJ) (124 atoms): 413 s on 8 vCPUs (AMD EPYC).", "searches for saddles and their ends with a learned potential, and not DFT (124 atoms): 34 s on one shared H100.", "single points on a second search's paths with the learned potential PET-MAD and D3(BJ) (124 atoms): 98 s on 4 vCPUs (AMD EPYC).", "search for the lowest product with the learned potential PET-MAD and D3(BJ) (124 atoms): 170 s on 16 vCPUs (AMD EPYC).", "first guesses at the step's saddles with the learned potential PET-MAD and D3(BJ) (124 atoms): 326 s on 16 vCPUs (AMD EPYC).", "relaxations with a learned potential, and not DFT (120 atoms): 9 s on one shared H100.", "checks of the proposed structures with the learned potential PET-MAD and D3(BJ) (124 atoms): 46 s on 8 vCPUs (AMD EPYC).", "single points of a molecule or a capped cluster in HSE06-D3(BJ), ωB97M-V, r²SCAN+rVV10, in a triple-zeta basis, in PySCF, 8 runs (4 to 18 atoms): 18 to 232 s each on 8 vCPUs (AMD EPYC, Intel Xeon).", "CCSD(T) of a molecule or a capped cluster in a triple-zeta basis, with MP2 in a quadruple-zeta one, in PySCF, 5 runs (13 to 18 atoms): 183 to 1,406 s each on 16 vCPUs (AMD EPYC, Intel Xeon).", "CCSD(T) of a molecule or a capped cluster in a triple-zeta basis, with MP2 in a quadruple-zeta one, in PySCF, 3 runs (4 to 14 atoms): 11 to 83 s each on 8 vCPUs (AMD EPYC, Intel Xeon)."]}